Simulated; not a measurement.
{"material": "amorphous P₀.₇Sc₀.₃O₂.₂ on InGaP₂", "family": "amorphous insulators on silicon, germanium and other cubic channels", "design": {"channel": "InGaP2", "host": "P", "guest": "Sc", "share": 0.3, "nitrogen": 0}, "what": "one periodic stack of amorphous P₀.₇Sc₀.₃O₂.₂ and InGaP₂(001), with two interfaces", "formula": "Ga24In24Sc13O109P71", "method": "A stack is periodic, with two abrupt interfaces on InGaP₂(001), and has no native oxide, interlayer, hydrogen or fixed charge. Both of the channel's faces end in Ga and In. The insulator has just enough extra anions to take the electrons of the faces' cut bonds. The channel is an unstrained, ordered cell of eight atoms, and not a random alloy. The insulator was melted and quenched between the faces by the learned potential PET-MAD, with every mass set to 25 u, under restraints that keep the channel whole, its back bonds free of anions, the anions apart and the film unpolarised. Then r²SCAN relaxed it for up to about eight steps at one k-point, with the channel's inner planes held, and lined up the two sides by the potentials at their atoms. The insulator's edges are medians over 5 cells of the glass alone, which PET-MAD quenched and r²SCAN relaxed. They are from PBE0 with 1/ε∞ of exact exchange, in one snapshot of PET-MAD's zero-point and 300 K vibrations. The channel's edges are HSE06's at r²SCAN's lattice, with the valence edge raised as spin–orbit coupling raises r²SCAN's. The code is our DFT code, but for the channel's lattice and spin–orbit shift and the glass's ε∞, which are VASP's.", "check_against_measurements": {"summary": "This method failed its check, against internal photoemission from one group on 12 channels and photoemission from seven groups on silicon. Between channels, a change in the insulator's conduction edge over the channel's valence edge was 0.68 eV off (root mean square), where 0.5 was allowed and predicting no change gives 0.70. A change of insulator was 0.69 eV off for electrons, against 0.64, and 0.87 for holes, against 0.92. Without silica, both were about twice as far off as predicting no change. Against internal photoemission, the conduction edges of insulators other than silica lay 0.5 eV too low on silicon, on average, and 0.5 eV too high on germanium. Barriers for holes were 0.7 eV too high on average, and Al₂O₃'s and HfO₂'s on silicon 0.9 to 2.3 eV too high. Nine of the alloy channels weren't compared, SiGe among them. The channel's gap, which the barrier for electrons subtracts, is unchecked, as are the density, the permittivity and the bonds.", "properties": {}}, "caveats": ["The potential feels no long-range field, and it sets where the ions near the interface end up, and so the interface's dipole. Melting eight pairs again in r²SCAN moved their mean barriers by up to 0.7 eV, and the standard errors leave that out.", "A stack has a gap if r²SCAN gives it over 0.3 eV at its one k-point. The others are averaged in, and the mean is unsound if they are the majority.", "By our own rule, a cell is partly crystallised if its cations' strongest Bragg peak is over half a perfect crystal's. Glassy ones have 0.15 to 0.4 of it, and some lie between.", "The hybrid's gaps of these glasses can miss those of real films by about 2 eV either way. Silica's is 9.9 eV against a measured 8.9 (Afanas'ev and Stesmans, 2000)."], "this_stack": {"electron_barrier_ev": 3.516, "hole_barrier_ev": 3.818, "r2scan_gap_at_one_k_point_ev": 2.015}, "mean_of_all_stacks": {"electron_barrier_ev": 3.715, "hole_barrier_ev": 3.619, "percent_with_a_gap": 80.0}, "partly_crystallised": false, "strongest_bragg_peak_of_the_cations": 0.192, "mean_atom_of_the_channel_faces": {"bonds_to_insulator_anions": 2.562, "bonds_to_insulator_cations": 0.125, "bonds_along_the_face": 0.0, "share_with_under_four_bonds": 0.0}, "largest_force_left_ev_angstrom": 0.842, "quench_ps": 13.8, "structure_from_learned_potential": {"lattice_angstrom": [[11.355, 0.0, 0.0], [0.0, 11.355, 0.0], [0.0, 0.0, 39.243]], "sites_fractional": [["Ga", 0.0246, 0.0006, 0.3546], ["In", 0.224, 0.2323, 0.3627], ["Ga", 0.0028, 0.4991, 0.3477], ["In", 0.236, 0.7382, 0.3644], ["Ga", 0.4799, 0.9871, 0.3458], ["In", 0.7606, 0.2818, 0.3806], ["Ga", 0.5252, 0.5152, 0.3611], ["In", 0.7438, 0.7244, 0.3683], ["P", 0.1204, 0.3633, 0.3198], ["P", 0.3762, 0.1371, 0.321], ["P", 0.123, 0.8657, 0.3209], ["P", 0.384, 0.6228, 0.328], ["P", 0.6266, 0.3662, 0.3299], ["P", 0.8799, 0.1332, 0.3324], ["P", 0.6254, 0.8632, 0.326], ["P", 0.8819, 0.635, 0.3231], ["Ga", 0.9924, 0.2419, 0.2891], ["In", 0.2497, 0.0007, 0.287], ["Ga", 0.0005, 0.7518, 0.2873], ["In", 0.2557, 0.5023, 0.2888], ["Ga", 0.5062, 0.2538, 0.2896], ["In", 0.7548, 0.0049, 0.2917], ["Ga", 0.499, 0.7467, 0.2901], ["In", 0.7477, 0.4962, 0.2901], ["P", 0.1144, 0.125, 0.2532], ["P", 0.3856, 0.375, 0.2532], ["P", 0.1144, 0.625, 0.2532], ["P", 0.3856, 0.875, 0.2532], ["P", 0.6144, 0.125, 0.2532], ["P", 0.8856, 0.375, 0.2532], ["P", 0.6144, 0.625, 0.2532], ["P", 0.8856, 0.875, 0.2532], ["Ga", 0.0, 0.0, 0.217], ["In", 0.25, 0.25, 0.217], ["Ga", 0.0, 0.5, 0.217], ["In", 0.25, 0.75, 0.217], ["Ga", 0.5, 0.0, 0.217], ["In", 0.75, 0.25, 0.217], ["Ga", 0.5, 0.5, 0.217], ["In", 0.75, 0.75, 0.217], ["P", 0.1144, 0.375, 0.1808], ["P", 0.3856, 0.125, 0.1808], ["P", 0.1144, 0.875, 0.1808], ["P", 0.3856, 0.625, 0.1808], ["P", 0.6144, 0.375, 0.1808], ["P", 0.8856, 0.125, 0.1808], ["P", 0.6144, 0.875, 0.1808], ["P", 0.8856, 0.625, 0.1808], ["Ga", 0.0, 0.25, 0.1447], ["In", 0.25, 0.0, 0.1447], ["Ga", 0.0, 0.75, 0.1447], ["In", 0.25, 0.5, 0.1447], ["Ga", 0.5, 0.25, 0.1447], ["In", 0.75, 0.0, 0.1447], ["Ga", 0.5, 0.75, 0.1447], ["In", 0.75, 0.5, 0.1447], ["P", 0.1144, 0.125, 0.1085], ["P", 0.3856, 0.375, 0.1085], ["P", 0.1144, 0.625, 0.1085], ["P", 0.3856, 0.875, 0.1085], ["P", 0.6144, 0.125, 0.1085], ["P", 0.8856, 0.375, 0.1085], ["P", 0.6144, 0.625, 0.1085], ["P", 0.8856, 0.875, 0.1085], ["Ga", 0.0066, 0.9932, 0.0728], ["In", 0.2519, 0.2481, 0.0735], ["Ga", 0.0012, 0.5051, 0.0712], ["In", 0.2486, 0.744, 0.0705], ["Ga", 0.5045, 0.9992, 0.0734], ["In", 0.7554, 0.2477, 0.0734], ["Ga", 0.5046, 0.4981, 0.0731], ["In", 0.7502, 0.7515, 0.0716], ["P", 0.1349, 0.3893, 0.0378], ["P", 0.3922, 0.1255, 0.0383], ["P", 0.1198, 0.8774, 0.0322], ["P", 0.3888, 0.6147, 0.0359], ["P", 0.6337, 0.3861, 0.0385], ["P", 0.8925, 0.1186, 0.0394], ["P", 0.6238, 0.8876, 0.0356], ["P", 0.8896, 0.6387, 0.0332], ["Ga", 0.0159, 0.2535, 0.0118], ["In", 0.2918, 0.9748, 0.0013], ["Ga", 0.9744, 0.7891, 0.9952], ["In", 0.3076, 0.4496, 0.9956], ["Ga", 0.5169, 0.253, 0.007], ["In", 0.7599, 0.0171, 0.996], ["Ga", 0.4958, 0.7622, 0.006], ["In", 0.7506, 0.5254, 0.9952], ["O", 0.7122, 0.4339, 0.6402], ["P", 0.3103, 0.2588, 0.8927], ["P", 0.999, 0.3697, 0.659], ["O", 0.8147, 0.4078, 0.881], ["Sc", 0.8493, 0.2514, 0.5488], ["P", 0.4422, 0.8265, 0.8364], ["P", 0.7298, 0.2939, 0.7399], ["O", 0.1596, 0.7178, 0.8544], ["O", 0.3397, 0.2493, 0.4032], ["O", 0.2515, 0.7039, 0.4161], ["P", 0.9472, 0.4477, 0.7317], ["O", 0.5164, 0.0892, 0.5356], ["O", 0.8164, 0.4027, 0.7312], ["O", 0.1354, 0.0838, 0.3781], ["O", 0.8464, 0.5745, 0.9499], ["P", 0.2576, 0.3249, 0.8236], ["O", 0.6911, 0.1904, 0.469], ["O", 0.6532, 0.1574, 0.4073], ["O", 0.8298, 0.1723, 0.9616], ["O", 0.0165, 0.719, 0.953], ["P", 0.5906, 0.1658, 0.4415], ["O", 0.0737, 0.1951, 0.9698], ["P", 0.6286, 0.6506, 0.8227], ["O", 0.18, 0.8917, 0.8158], ["O", 0.2588, 0.556, 0.8981], ["P", 0.8189, 0.3764, 0.6287], ["O", 0.36, 0.8807, 0.3706], ["P", 0.7895, 0.2795, 0.8107], ["O", 0.2508, 0.2539, 0.5655], ["O", 0.5926, 0.6441, 0.9793], ["O", 0.251, 0.8022, 0.4735], ["O", 0.5449, 0.7616, 0.9282], ["O", 0.1154, 0.3209, 0.6542], ["O", 0.6556, 0.6108, 0.859], ["O", 0.7941, 0.3371, 0.4335], ["O", 0.4604, 0.8516, 0.4299], ["O", 0.7499, 0.6568, 0.8062], ["O", 0.0732, 0.2778, 0.4014], ["O", 0.3656, 0.4486, 0.5748], ["O", 0.8674, 0.1823, 0.8282], ["O", 0.6573, 0.259, 0.5435], ["O", 0.991, 0.5705, 0.8302], ["P", 0.2009, 0.1895, 0.9573], ["O", 0.4497, 0.8021, 0.8738], ["P", 0.4062, 0.3457, 0.4217], ["O", 0.9929, 0.9337, 0.4013], ["O", 0.5474, 0.5611, 0.8049], ["O", 0.1018, 0.4955, 0.3877], ["P", 0.2787, 0.6114, 0.9324], ["O", 0.6552, 0.939, 0.5616], ["O", 0.5611, 0.7762, 0.8197], ["P", 0.1789, 0.1108, 0.4873], ["O", 0.6947, 0.0019, 0.9413], ["O", 0.9102, 0.4131, 0.3825], ["Sc", 0.8268, 0.5482, 0.8446], ["O", 0.6628, 0.2812, 0.8231], ["O", 0.8403, 0.7552, 0.9132], ["O", 0.1635, 0.6829, 0.7906], ["O", 0.4355, 0.2956, 0.5281], ["P", 0.5467, 0.6393, 0.9414], ["O", 0.3814, 0.3511, 0.811], ["O", 0.3458, 0.7414, 0.8194], ["O", 0.5885, 0.1314, 0.9798], ["O", 0.895, 0.354, 0.9947], ["O", 0.2568, 0.345, 0.865], ["O", 0.7181, 0.2091, 0.7128], ["P", 0.92, 0.3416, 0.8938], ["O", 0.796, 0.2348, 0.7728], ["O", 0.1702, 0.3742, 0.5183], ["O", 0.8172, 0.316, 0.5939], ["P", 0.5351, 0.22, 0.5467], ["O", 0.6212, 0.3548, 0.755], ["O", 0.0495, 0.0851, 0.8519], ["P", 0.3995, 0.9372, 0.4058], ["O", 0.0168, 0.4284, 0.4439], ["O", 0.2025, 0.2372, 0.9184], ["Sc", 0.2422, 0.0331, 0.8446], ["P", 0.3694, 0.3267, 0.565], ["O", 0.3008, 0.0685, 0.496], ["P", 0.1359, 0.2755, 0.5418], ["P", 0.8374, 0.3027, 0.9624], ["Sc", 0.1294, 0.8265, 0.8999], ["O", 0.6164, 0.2025, 0.9196], ["O", 0.9007, 0.1506, 0.4449], ["O", 0.1699, 0.5995, 0.4677], ["P", 0.9871, 0.7971, 0.4077], ["O", 0.9087, 0.2043, 0.8896], ["O", 0.1226, 0.1538, 0.523], ["Sc", 0.3995, 0.8788, 0.9192], ["O", 0.2612, 0.7456, 0.9304], ["P", 0.9237, 0.1093, 0.8596], ["Sc", 0.0643, 0.1057, 0.427], ["Sc", 0.8562, 0.9283, 0.9206], ["Sc", 0.5449, 0.3892, 0.7987], ["O", 0.0291, 0.3794, 0.7546], ["P", 0.8203, 0.2448, 0.4606], ["O", 0.0198, 0.9378, 0.9145], ["O", 0.4994, 0.889, 0.5129], ["O", 0.8845, 0.2867, 0.6562], ["O", 0.0985, 0.0187, 0.4719], ["O", 0.6354, 0.5977, 0.3827], ["Sc", 0.1138, 0.5329, 0.866], ["O", 0.858, 0.7611, 0.4101], ["O", 0.2451, 0.0629, 0.9561], ["O", 0.516, 0.2867, 0.441], ["O", 0.2979, 0.9899, 0.4262], ["O", 0.413, 0.9509, 0.8269], ["O", 0.481, 0.032, 0.9294], ["O", 0.1757, 0.4294, 0.8156], ["O", 0.8382, 0.0758, 0.5537], ["Sc", 0.3782, 0.9271, 0.4716], ["O", 0.4846, 0.0298, 0.3909], ["O", 0.4118, 0.5929, 0.9451], ["O", 0.3334, 0.404, 0.4494], ["P", 0.7882, 0.9591, 0.5424], ["O", 0.9858, 0.4449, 0.6931], ["O", 0.9252, 0.3489, 0.9337], ["O", 0.8726, 0.8936, 0.9752], ["O", 0.0477, 0.7317, 0.379], ["O", 0.8419, 0.4014, 0.8124], ["O", 0.056, 0.7708, 0.4421], ["O", 0.2108, 0.5495, 0.9604], ["O", 0.2574, 0.9318, 0.8874], ["O", 0.8612, 0.2826, 0.4961], ["O", 0.1684, 0.2172, 0.4629], ["O", 0.2783, 0.2694, 0.9781], ["O", 0.8429, 0.0121, 0.8703], ["Sc", 0.1743, 0.4238, 0.469], ["O", 0.4525, 0.4374, 0.3971], ["O", 0.9423, 0.4551, 0.6305], ["P", 0.1888, 0.7168, 0.45], ["O", 0.0252, 0.2905, 0.5614], ["P", 0.2046, 0.7616, 0.8192], ["O", 0.9523, 0.5737, 0.7442], ["O", 0.6045, 0.5382, 0.9233], ["O", 0.2212, 0.2011, 0.8163], ["O", 0.4015, 0.8536, 0.9781], ["O", 0.0359, 0.3791, 0.8797], ["P", 0.0241, 0.4028, 0.4063], ["P", 0.5863, 0.97, 0.5278], ["O", 0.4044, 0.3285, 0.91], ["O", 0.7215, 0.3713, 0.9595], ["O", 0.8579, 0.8532, 0.5402], ["O", 0.467, 0.2376, 0.5822], ["P", 0.5934, 0.0923, 0.9406], ["O", 0.7049, 0.9906, 0.5078], ["O", 0.5189, 0.0703, 0.4569], ["Sc", 0.5585, 0.3661, 0.9325], ["Sc", 0.0602, 0.5356, 0.7856], ["P", 0.9195, 0.6613, 0.9298], ["O", 0.3433, 0.148, 0.8752], ["O", 0.9912, 0.6077, 0.8998], ["O", 0.4752, 0.3739, 0.9772]]}, "structure_after_r2scan": {"lattice_angstrom": [[11.355, 0.0, 0.0], [0.0, 11.355, 0.0], [0.0, 0.0, 39.243]], "sites_fractional": [["Ga", 0.013, 0.0092, 0.3527], ["In", 0.2214, 0.2295, 0.365], ["Ga", 0.0024, 0.4947, 0.3447], ["In", 0.2302, 0.7525, 0.3679], ["Ga", 0.4928, 0.9793, 0.348], ["In", 0.7209, 0.3553, 0.3853], ["Ga", 0.5153, 0.5158, 0.3585], ["In", 0.7431, 0.7111, 0.3686], ["P", 0.1217, 0.3563, 0.3196], ["P", 0.3804, 0.1307, 0.3254], ["P", 0.1215, 0.8709, 0.3223], ["P", 0.3773, 0.6316, 0.3293], ["P", 0.6148, 0.3675, 0.3272], ["P", 0.8729, 0.1403, 0.3308], ["P", 0.6299, 0.8532, 0.3255], ["P", 0.8835, 0.6354, 0.3222], ["Ga", 0.9894, 0.2376, 0.2886], ["In", 0.2523, 0.0029, 0.2881], ["Ga", 0.0028, 0.7544, 0.287], ["In", 0.2554, 0.5018, 0.2895], ["Ga", 0.4999, 0.2474, 0.2893], ["In", 0.7568, 0.0048, 0.2916], ["Ga", 0.4973, 0.7459, 0.2896], ["In", 0.7467, 0.4958, 0.2896], ["P", 0.1144, 0.125, 0.2532], ["P", 0.3856, 0.375, 0.2532], ["P", 0.1144, 0.625, 0.2532], ["P", 0.3856, 0.875, 0.2532], ["P", 0.6144, 0.125, 0.2532], ["P", 0.8856, 0.375, 0.2532], ["P", 0.6144, 0.625, 0.2532], ["P", 0.8856, 0.875, 0.2532], ["Ga", 0.0, 0.0, 0.217], ["In", 0.25, 0.25, 0.217], ["Ga", 0.0, 0.5, 0.217], ["In", 0.25, 0.75, 0.217], ["Ga", 0.5, 0.0, 0.217], ["In", 0.75, 0.25, 0.217], ["Ga", 0.5, 0.5, 0.217], ["In", 0.75, 0.75, 0.217], ["P", 0.1144, 0.375, 0.1808], ["P", 0.3856, 0.125, 0.1808], ["P", 0.1144, 0.875, 0.1808], ["P", 0.3856, 0.625, 0.1808], ["P", 0.6144, 0.375, 0.1808], ["P", 0.8856, 0.125, 0.1808], ["P", 0.6144, 0.875, 0.1808], ["P", 0.8856, 0.625, 0.1808], ["Ga", 0.0, 0.25, 0.1447], ["In", 0.25, 0.0, 0.1447], ["Ga", 0.0, 0.75, 0.1447], ["In", 0.25, 0.5, 0.1447], ["Ga", 0.5, 0.25, 0.1447], ["In", 0.75, 0.0, 0.1447], ["Ga", 0.5, 0.75, 0.1447], ["In", 0.75, 0.5, 0.1447], ["P", 0.1144, 0.125, 0.1085], ["P", 0.3856, 0.375, 0.1085], ["P", 0.1144, 0.625, 0.1085], ["P", 0.3856, 0.875, 0.1085], ["P", 0.6144, 0.125, 0.1085], ["P", 0.8856, 0.375, 0.1085], ["P", 0.6144, 0.625, 0.1085], ["P", 0.8856, 0.875, 0.1085], ["Ga", 0.0042, 0.995, 0.0728], ["In", 0.2472, 0.2514, 0.0734], ["Ga", 0.998, 0.5068, 0.0714], ["In", 0.2462, 0.7454, 0.0703], ["Ga", 0.5009, 0.0004, 0.0731], ["In", 0.7528, 0.2496, 0.0732], ["Ga", 0.5011, 0.5, 0.0729], ["In", 0.7465, 0.7539, 0.0716], ["P", 0.1251, 0.3873, 0.037], ["P", 0.3834, 0.1231, 0.0382], ["P", 0.1123, 0.8765, 0.0322], ["P", 0.3812, 0.6112, 0.0352], ["P", 0.6238, 0.3816, 0.0377], ["P", 0.8851, 0.1156, 0.0392], ["P", 0.6141, 0.8845, 0.0349], ["P", 0.8811, 0.6343, 0.0337], ["Ga", 0.0035, 0.252, 0.0108], ["In", 0.283, 0.9732, 0.0005], ["Ga", 0.9614, 0.7871, 0.9968], ["In", 0.2962, 0.4442, 0.9952], ["Ga", 0.5054, 0.2485, 0.0058], ["In", 0.7469, 0.0147, 0.996], ["Ga", 0.4848, 0.7586, 0.0045], ["In", 0.7392, 0.5177, 0.9958], ["O", 0.6692, 0.4974, 0.6385], ["P", 0.2914, 0.2493, 0.8908], ["P", 0.9569, 0.4357, 0.6561], ["O", 0.7859, 0.411, 0.8809], ["Sc", 0.8133, 0.3056, 0.5494], ["P", 0.4048, 0.8093, 0.8343], ["P", 0.6983, 0.2762, 0.7342], ["O", 0.123, 0.7043, 0.8545], ["O", 0.3226, 0.276, 0.4065], ["O", 0.2337, 0.7306, 0.4202], ["P", 0.9076, 0.451, 0.7309], ["O", 0.4824, 0.1408, 0.5361], ["O", 0.7934, 0.3768, 0.7255], ["O", 0.1168, 0.0911, 0.3803], ["O", 0.8432, 0.561, 0.9526], ["P", 0.2218, 0.3109, 0.8223], ["O", 0.6637, 0.2348, 0.4711], ["O", 0.6101, 0.2186, 0.409], ["O", 0.8113, 0.1628, 0.9624], ["O", 0.0047, 0.7171, 0.9549], ["P", 0.5596, 0.2109, 0.4446], ["O", 0.0592, 0.192, 0.9689], ["P", 0.5825, 0.6289, 0.8163], ["O", 0.141, 0.8794, 0.8165], ["O", 0.2395, 0.5436, 0.8967], ["P", 0.7792, 0.4517, 0.6253], ["O", 0.3801, 0.8709, 0.3746], ["P", 0.7486, 0.2569, 0.806], ["O", 0.2164, 0.2859, 0.5669], ["O", 0.5777, 0.641, 0.9774], ["O", 0.2232, 0.8453, 0.4749], ["O", 0.5253, 0.7537, 0.9256], ["O", 0.0756, 0.3946, 0.6501], ["O", 0.6015, 0.5768, 0.8517], ["O", 0.7661, 0.3897, 0.4377], ["O", 0.4581, 0.8591, 0.4385], ["O", 0.706, 0.6385, 0.8017], ["O", 0.0562, 0.2902, 0.4026], ["O", 0.3163, 0.4862, 0.5802], ["O", 0.8009, 0.1475, 0.8248], ["O", 0.6206, 0.3116, 0.545], ["O", 0.9501, 0.5541, 0.8324], ["P", 0.1862, 0.1845, 0.9564], ["O", 0.4192, 0.7856, 0.8715], ["P", 0.3821, 0.3796, 0.4235], ["O", 0.9592, 0.9494, 0.3995], ["O", 0.5028, 0.5477, 0.795], ["O", 0.0973, 0.5021, 0.3855], ["P", 0.2638, 0.5993, 0.9308], ["O", 0.6156, 0.9935, 0.5658], ["O", 0.5189, 0.7568, 0.8157], ["P", 0.1564, 0.1569, 0.4855], ["O", 0.6765, 0.9922, 0.9411], ["O", 0.901, 0.427, 0.3821], ["Sc", 0.7816, 0.5245, 0.8388], ["O", 0.6202, 0.2777, 0.8157], ["O", 0.8294, 0.7363, 0.9142], ["O", 0.1187, 0.6709, 0.791], ["O", 0.398, 0.3472, 0.5308], ["P", 0.5316, 0.6323, 0.9396], ["O", 0.341, 0.3361, 0.8059], ["O", 0.3046, 0.7265, 0.8185], ["O", 0.5682, 0.1214, 0.979], ["O", 0.8807, 0.3484, 0.9925], ["O", 0.235, 0.335, 0.8631], ["O", 0.6863, 0.1917, 0.7069], ["P", 0.8868, 0.3323, 0.8909], ["O", 0.7578, 0.2154, 0.7679], ["O", 0.1326, 0.4128, 0.5215], ["O", 0.7844, 0.4091, 0.5886], ["P", 0.4992, 0.2708, 0.5481], ["O", 0.5909, 0.3425, 0.7479], ["O", 0.0007, 0.0789, 0.8486], ["P", 0.4208, 0.9352, 0.4087], ["O", 0.0042, 0.4561, 0.4422], ["O", 0.1861, 0.2317, 0.9175], ["Sc", 0.2139, 0.0186, 0.8443], ["P", 0.329, 0.3677, 0.568], ["O", 0.2752, 0.1074, 0.4944], ["P", 0.102, 0.3068, 0.5426], ["P", 0.8185, 0.2935, 0.9614], ["Sc", 0.104, 0.8102, 0.901], ["O", 0.5979, 0.1934, 0.9192], ["O", 0.8665, 0.1949, 0.4452], ["O", 0.1441, 0.6387, 0.4724], ["P", 0.9666, 0.8138, 0.4078], ["O", 0.8541, 0.2009, 0.8838], ["O", 0.0959, 0.1885, 0.5221], ["Sc", 0.379, 0.8692, 0.9173], ["O", 0.2466, 0.7336, 0.9292], ["P", 0.8754, 0.0946, 0.8573], ["Sc", 0.0148, 0.1248, 0.4232], ["Sc", 0.8337, 0.9122, 0.9209], ["Sc", 0.4999, 0.3756, 0.7897], ["O", 0.0069, 0.3858, 0.748], ["P", 0.791, 0.2895, 0.4623], ["O", 0.9957, 0.9266, 0.9123], ["O", 0.468, 0.9368, 0.5161], ["O", 0.846, 0.3509, 0.6492], ["O", 0.0775, 0.0672, 0.4679], ["O", 0.6544, 0.5588, 0.3797], ["Sc", 0.0853, 0.5192, 0.8671], ["O", 0.841, 0.7674, 0.4112], ["O", 0.2286, 0.0573, 0.9553], ["O", 0.4774, 0.3255, 0.4495], ["O", 0.3179, 0.009, 0.4221], ["O", 0.3772, 0.9346, 0.825], ["O", 0.4639, 0.021, 0.9279], ["O", 0.1369, 0.4136, 0.8152], ["O", 0.7943, 0.1337, 0.5598], ["Sc", 0.3571, 0.964, 0.4717], ["O", 0.5254, 0.0056, 0.3937], ["O", 0.3982, 0.5806, 0.9427], ["O", 0.3028, 0.4532, 0.4461], ["P", 0.7516, 0.0141, 0.5486], ["O", 0.9373, 0.4904, 0.6932], ["O", 0.9005, 0.3322, 0.9307], ["O", 0.8572, 0.8873, 0.9758], ["O", 0.035, 0.7485, 0.381], ["O", 0.8177, 0.3696, 0.8108], ["O", 0.0342, 0.8034, 0.4431], ["O", 0.1981, 0.5395, 0.9596], ["O", 0.2309, 0.919, 0.8867], ["O", 0.8357, 0.3231, 0.4978], ["O", 0.153, 0.2708, 0.4656], ["O", 0.2651, 0.2632, 0.9771], ["O", 0.8036, 0.9967, 0.872], ["Sc", 0.1516, 0.4613, 0.4714], ["O", 0.4454, 0.4574, 0.3981], ["O", 0.8983, 0.5334, 0.6318], ["P", 0.1657, 0.752, 0.4529], ["O", 0.9914, 0.3136, 0.5628], ["P", 0.1645, 0.7493, 0.8193], ["O", 0.8872, 0.5607, 0.7519], ["O", 0.5937, 0.5325, 0.9221], ["O", 0.1845, 0.1863, 0.8169], ["O", 0.3871, 0.8479, 0.977], ["O", 0.005, 0.3618, 0.8768], ["P", 0.0149, 0.4181, 0.4055], ["P", 0.5528, 0.0201, 0.5307], ["O", 0.3886, 0.3178, 0.907], ["O", 0.7025, 0.3612, 0.959], ["O", 0.8258, 0.911, 0.5485], ["O", 0.4323, 0.2824, 0.5841], ["P", 0.5751, 0.0824, 0.9399], ["O", 0.6745, 0.0389, 0.5124], ["O", 0.498, 0.1063, 0.4585], ["Sc", 0.5419, 0.3598, 0.931], ["Sc", 0.0198, 0.5224, 0.7873], ["P", 0.9121, 0.6497, 0.9323], ["O", 0.3185, 0.1361, 0.8735], ["O", 0.9929, 0.596, 0.9047], ["O", 0.462, 0.3687, 0.976]]}, "definitions": "The barrier for holes is the channel's valence edge less the insulator's, and that for electrons is the insulator's conduction edge less the channel's. By our own rule, the glass's valence edge passes over one filled level for every 20 anions, which in oxides usually puts it 0.2 to 0.7 eV under the highest, and with nitrogen can put it further. Its conduction edge passes over up to as many empty levels that are spread over fewer than ten atoms.", "run_times": ["r²SCAN and HSE06 on the channel's crystal in our DFT code (8 atoms): 85 s on 16 vCPUs (Intel Xeon).", "melt, quench and vibrations of the glass with PET-MAD, 6 runs (109 atoms): 4,209 to 4,578 s each on 4 vCPUs (AMD EPYC).", "r²SCAN relaxation of the glass in our DFT code, 5 runs (109 atoms): 296 to 672 s each on 16 vCPUs (AMD EPYC, Intel Xeon).", "levels of the glass in our DFT code, once with HSE06 and twice with dielectric-dependent PBE0, 5 runs (109 atoms): 243 to 1,082 s each on 16 vCPUs (AMD EPYC, Intel Xeon).", "r²SCAN relaxation of the glass in our DFT code, with no result: 1,463 s on 16 vCPUs (AMD EPYC).", "melt and quench of the insulator on the channel with PET-MAD, 10 runs (241 atoms): 596 to 1,929 s each on 16 vCPUs (AMD EPYC, Intel Xeon).", "r²SCAN relaxation of the stack in our DFT code, 10 runs (241 atoms): 259 to 585 s each on 16 vCPUs (AMD EPYC, Intel Xeon)."]}